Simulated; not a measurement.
{"formula": "Ca3Ag2In7", "space_group": "R-3m", "property": "orbital make-up of the electronic states", "method": {"name": "r²SCAN, with Löwdin's projections of the states", "program": "our DFT code", "known_error": "In our tests on 61 crystals, our DFT code and VASP agreed within 0.05 eV on a centre and 1 point on a share nine times in ten, but another choice of orbitals often changes a share by 10 to 60% of itself, and typically moves a centre by 0.1 eV, or by 0.3 for an early metal's d and 0.7 for a metal's p."}, "notes": ["Our DFT code projects the states on free atoms' orbitals, made orthogonal by Löwdin's method, and our own script averages over energy, so counts and shares are approximate.", "A shell's centre is the mean energy of the middle 80% of its filled states, over all its element's atoms, and its marks are the means around their 10% and 90% points. Its count includes its share of the bonds, so a formally empty shell has one too.", "Energies are from the Fermi level, and states are counted down to −12 eV, or −17 for In 5s and In 5p. A shell may have gaps between its marks, so its centre is a mean and needn't be a level. Weight in a distant band can pull a mark far out, and the centre too.", "Densities of states are of both spins, and are converged to about 5%, except beside narrow peaks and in dips. Those at the Fermi level are averaged over about 0.1 eV, so beside a steep edge they take in its tail.", "The rest of the states lies in shells that aren't named, such as most elements' outer s, or in no orbital, as between the atoms. Most metals' empty p shells aren't projected on, so their neighbours' counts and shares take in part of that weight.", "The empty d shell of Ca is projected on for the shares, and not for the counts.", "The d shell of Ca is wide enough to take in part of the neighbours' states, so its weight at the Fermi level can be too high.", "These states are calculated without spin–orbit coupling, which would split In 5p."], "values": {"filled_shells": {"Ag 4d": {"electrons_per_atom": 9.8, "centre_eV": -5.3, "lower_mark_eV": -6.0, "upper_mark_eV": -4.5}, "In 5s": {"electrons_per_atom": 1.2, "centre_eV": -5.67, "lower_mark_eV": -8.8, "upper_mark_eV": -1.4}, "In 5p": {"electrons_per_atom": 2.5, "centre_eV": -2.94, "lower_mark_eV": -7.2, "upper_mark_eV": -0.5}}, "states_at_the_fermi_level_per_eV_per_atom": 0.36, "mean_states_per_eV_per_atom_in_ranges_from_the_fermi_level": {"−1.5 to 0 eV": 0.41, "−0.3 to 0 eV": 0.38, "0 to 0.3 eV": 0.33, "0 to 1.5 eV": 0.36}, "shares_at_the_fermi_level_percent": {"In 5p": 53, "Ca 3d": 26, "In 5s": 11, "Ag 4d": 2, "the rest": 8}, "states_at_the_fermi_level_per_eV_per_atom_of_its_element": {"Ca 3d": 0.37, "Ag 4d": 0.037, "In 5s": 0.07, "In 5p": 0.33}}, "structure": {"cell": {"a": 6.085, "c": 28.318}, "sites": [["Ca", "3a", 0, 0, 0], ["Ca", "6c", 0, 0, 0.1425], ["Ag", "6c", 0, 0, 0.3361], ["In", "3b", 0, 0, 0.5], ["In", "18h", 0.1625, 0.8375, 0.2529]], "relaxed_in": "r²SCAN", "starting_structure": "a calculated one from the Alexandria database"}, "ground_state": {"method": "r²SCAN", "program": "our DFT code", "energy_above_hull_meV_per_atom": 95, "magnetic_order": "none"}, "notes_on_the_results": {"notes": ["Within 1.5 eV of the Fermi level the density of states, per eV and atom and averaged over about 0.1 eV, is highest (0.46) at −0.40 eV. Within 1.5 eV of the Fermi level it is lowest (0.32) at +0.35 eV."]}, "run_times": {"this_property": ["Our DFT code, r²SCAN single point with density of states, 2 runs (12 atoms, 7×7×7 k-mesh, 13×13×13 k-mesh for the density of states): 26 to 52 s each on 16 vCPUs (AMD EPYC).", "Of these, the runs added for the analysis of the shells (methods run: r²SCAN) used 14 vCPU-minutes.", "Of these, the runs added for the analysis of the Fermi level (methods run: r²SCAN) used 6.9 vCPU-minutes.", "A calculation may also rest on runs that weren't added for it."]}}